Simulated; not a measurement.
{"formula": "CaY2Te4", "space_group": "Imma", "property": "lattice thermal conductivity", "of": {"temperature_K": 600}, "method": {"name": "the phonons' Boltzmann equation with three-phonon, four-phonon and isotope scattering, and wave-like tunnelling between branches, on forces from r²SCAN+rVV10", "program": "The DFT code, phono3py 4.13 and FourPhonon 1.3, with our own scripts for the force constants", "known_error": "In our test of r²SCAN near 300 K on 44 crystals that are bonded in three dimensions, it lay typically 13% above single crystals' measured values and 50% above polycrystals', and one in ten was off by a factor of 2."}, "notes": ["The crystal is taken as perfectly ordered, and any mixing of its elements on one kind of site, as in a solid solution, would usually lower the conductivity, and greatly if their masses differ widely.", "The conductivity is a mean over directions, for the perfect lattice as it is at 0 K, whether or not that survives to this temperature.", "The force constants were fitted to the forces in 100 randomly displaced supercells, with Born charges found by perturbation theory with r²SCAN.", "The strongest bonds set the cubic forces' share, which says little of a loosely held atom.", "The carriers' medians are weighted by the heat that each mode carries, and that of the free path needn't be the product of the other two. These medians follow whichever modes still carry the heat, so more scattering can raise them.", "Branches are counted from the lowest at each wavevector.", "The phonons' mesh has 490 wavevectors, and a listed mode's share of the heat is that of all its equivalent wavevectors together. The modes nearest Γ also stand for the longer waves that the mesh misses, so their shares, and those of the lowest frequencies, depend on the mesh.", "Tunnelling between branches is in the conductivity, and is left out of the shares of the heat and of the medians.", "An element's sites are numbered in the order in which the structure lists them.", "Wavevectors q are in the reciprocal axes of the conventional cell.", "The values leave out spin–orbit coupling.", "The remaining notes are on the crystal's structure and ground state.", "Without spin–orbit coupling, a narrow gap in r²SCAN+rVV10 of a compound of Sb, Te, Hg or Tl can be too wide as well as too narrow.", "With spin–orbit coupling a gap in r²SCAN+rVV10 is usually too narrow, so it needn't be nearer the real one than the gap without."], "structure": {"cell": {"a": 8.799, "b": 8.852, "c": 12.258}, "sites": [["Ca", "4a", 0, 0, 0], ["Y", "4b", 0, 0, 0.5], ["Y", "4c", 0.25, 0.25, 0.25], ["Te", "8h", 0, 0.0053, 0.2528], ["Te", "8i", 0.2445, 0.25, 0.5039]], "relaxed_in": "r²SCAN+rVV10", "starting_structure": "a calculated one from the Alexandria database"}, "values": {"conductivity_W_per_m_K": 1.8, "conductivity_by_axis_W_per_m_K": {"a": 2.0, "b": 1.4, "c": 1.8}, "isotopically_pure_conductivity_W_per_m_K": 1.8, "conductivity_in_100_nm_grains_W_per_m_K": 1.3, "conductivity_by_axis_within_one_100_nm_grain_W_per_m_K": {"a": 1.5, "b": 1.0, "c": 1.3}, "frequency_below_which_heat_is_carried_in_100_nm_grains_cm-1": {"50%": 47, "90%": 114}, "percent_of_heat_by_the_lowest_three_branches_in_100_nm_grains": 51, "lattice_thermal_diffusivity_mm2_per_s": 1.5, "isochoric_heat_capacity_MJ_per_m3_K": 1.21, "heat_carriers": {"median_free_path_nm": 18, "median_speed_km_per_s": 1.7, "median_lifetime_ps": 10, "percent_of_heat_capacity_that_carries_half_the_heat": 1.6}, "frequency_below_which_heat_is_carried_cm-1": {"50%": 37, "90%": 102}, "percent_of_heat_by_frequency_cm-1": {"0 to 20": 24, "20 to 40": 30, "40 to 60": 17, "60 to 80": 11, "80 to 100": 5, "100 to 120": 5, "120 to 140": 2, "over 140": 4}, "percent_of_heat_by_branch": {"1": 30, "2": 18, "3": 16, "4": 2, "5": 4, "6": 2, "7 to 42": 27}, "modes_that_carry_the_most_heat": [{"branch": 1, "at": "q = (1/7, 1/7, 1/5)", "equivalent_wavevectors": 8, "frequency_cm-1": 18, "speed_km_per_s": 1.8, "lifetime_ps": 78, "percent_of_heat": 3.3}, {"branch": 2, "at": "q = (1/7, 1/7, 0)", "equivalent_wavevectors": 4, "frequency_cm-1": 14, "speed_km_per_s": 1.8, "lifetime_ps": 140, "percent_of_heat": 3.3}, {"branch": 2, "at": "q = (0, 0, 1/5)", "equivalent_wavevectors": 2, "frequency_cm-1": 11, "speed_km_per_s": 1.9, "lifetime_ps": 210, "percent_of_heat": 3.2}, {"branch": 1, "at": "q = (0, 1/7, 0)", "equivalent_wavevectors": 2, "frequency_cm-1": 10, "speed_km_per_s": 1.9, "lifetime_ps": 220, "percent_of_heat": 3.2}, {"branch": 1, "at": "q = (1/7, 0, 0)", "equivalent_wavevectors": 2, "frequency_cm-1": 11, "speed_km_per_s": 1.9, "lifetime_ps": 190, "percent_of_heat": 2.9}, {"branch": 1, "at": "q = (0, 0, 1/5)", "equivalent_wavevectors": 2, "frequency_cm-1": 10, "speed_km_per_s": 1.9, "lifetime_ps": 180, "percent_of_heat": 2.5}, {"branch": 1, "at": "q = (1/7, 1/7, 0)", "equivalent_wavevectors": 4, "frequency_cm-1": 14, "speed_km_per_s": 1.8, "lifetime_ps": 100, "percent_of_heat": 2.4}, {"branch": 3, "at": "q = (1/7, 0, 1/5)", "equivalent_wavevectors": 4, "frequency_cm-1": 28, "speed_km_per_s": 3.4, "lifetime_ps": 19, "percent_of_heat": 1.6}], "heat_capacity_weighted_anharmonic_linewidth_percent_of_frequency": 2.8, "cubic_forces_at_classical_thermal_displacements_percent_of_harmonic": 28, "four_phonon_percent_of_heat_carrying_phonons_scattering": 12, "tunnelling_percent_of_conductivity": 10}, "ground_state": {"method": "r²SCAN+rVV10", "program": "dft", "energy_above_hull_meV_per_atom": 14, "magnetic_order": "none"}, "notes_on_the_results": {"notes": ["The conductivity would be 14% higher without four-phonon scattering, and unchanged in the relaxation-time approximation.", "Our own correction for the longest sound waves, which phono3py's mesh samples poorly, gives 11% of the conductivity.", "The grains' walls are taken to scatter every phonon. The conductivity in grains includes 0.18 W/(m K) of tunnelling, which was calculated again with the walls' scattering added to the modes' widths. The values by axis within one grain include tunnelling.", "Tunnelling isn't calculated again for the mean values without four-phonon scattering and with one isotope of each element, but is held at 0.18 W/(m K).", "By the fitted force constants, the lowest optical mode at Γ is 50 cm⁻¹, with 71% of its kinetic energy on Te (52% on Te1 and 19% on Te2) and 27% on Y (22% on Y2); and the lowest mode of the waves that double the cell, at the zone-boundary point q = (0, 0, 1), is 30 cm⁻¹, with 64% of its kinetic energy on Te (50% on Te2 and 15% on Te1), 24% on Y (24% on Y1) and 11% on Ca. Under 40 cm⁻¹ the fit can be off by tens of cm⁻¹, and can hide a weak instability. A mode can be low because its atoms are heavy, so these shares needn't show which atom is held most loosely.", "A separate calculation of its harmonic spectrum, by frozen waves, found no imaginary mode at its own wavevectors."]}, "run_times": {"this_property": ["Drawing of randomly displaced supercells: 1 s on 4 vCPUs (AMD EPYC).", "r²SCAN+rVV10 single point, 104 runs: from 6 s (42 atoms, 4 k-points) to 49 s (70 atoms, 2×2×2 k-mesh) on 16 vCPUs, summing to 35 min.", "r²SCAN DFPT permittivity and Born charges with their ground state (14 atoms, 48 k-points, 5×5×5 k-mesh for the density and further k-points of its own for the field's response): 68 s on 16 vCPUs (AMD EPYC).", "phono3py and FourPhonon, phonon Boltzmann transport with three-phonon scattering and randomly sampled four-phonon processes, after a fit of force constants to given forces (14 atoms, 490 three-phonon q-points): 3.6 min on 16 vCPUs (Intel Xeon).", "Together these used 11 vCPU-hours."]}}